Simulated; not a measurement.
{"formula": "CoCrS2", "space_group": "P-4m2", "property": "altermagnetism and spin splitting", "method": {"name": "r²SCAN+rVV10", "program": "dft", "known_error": "Its classing of a given order agreed with a second analysis for all 137 antiferromagnets in our tests, so it is as sure as the calculated order and structure."}, "notes": ["In the calculated order, spins are opposed in all of the Co–Cr pairs at 2.66 Å and in none of the Co–Co pairs at 3.76 Å. The real crystal's pattern can be another.", "The remaining notes are on the crystal's structure and ground state.", "Without a U, r²SCAN+rVV10 can turn an insulating sulfide or selenide with moments into a metal, as r²SCAN did GaV₄S₈ in our tests, though most such metals had no gap in HSE06 either.", "r²SCAN+rVV10 can give a metal moments that are too large, or that the real one lacks, and can choose the wrong order.", "r²SCAN puts the magnetic metals Cr, Fe and Co too low in energy beside many of their compounds, so this crystal's energy above the hull may be too high."], "caution": "The crystal's structure or ground state is in some doubt; see the notes after the results.", "values": {"is_altermagnet": false, "largest_spin_moment_within_a_sphere_μB": 2.61}, "structure": {"cell": {"a": 3.764, "c": 5.053}, "sites": [["Co", "1a", 0, 0, 0], ["Cr", "1b", 0.5, 0.5, 0], ["S", "2g", 0, 0.5, 0.2491]], "relaxed_in": "r²SCAN+rVV10", "starting_structure": "a calculated one from the Alexandria database"}, "ground_state": {"method": "r²SCAN+rVV10", "program": "dft", "energy_above_hull_meV_per_atom": 213, "magnetic_order": "antiferromagnetic", "kind_of_order_is_decided_in_this_method": false}, "notes_on_the_results": {"notes": ["It isn't an altermagnet, since a translation takes one spin's atoms to the other's, which makes the two spins' bands the same at every k-point. None of the orders that were searched is one.", "The remaining notes are on the crystal's structure and ground state.", "The magnetic order is undecided, since the lowest states are too close to rank with confidence."]}}